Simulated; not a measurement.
{"formula": "Ti4ZnBi", "space_group": "Cmmm", "property": "optical response and colour of a metal", "method": {"name": "r²SCAN", "program": "dft", "known_error": "In our tests on 21 metals, its reflectance near 633 nm missed the measured one by 4 percentage points in the median, but by 19 to 28 in copper, TiN and AuAl₂, and in an earlier test by 38 in VN."}, "notes": ["The spectrum is that of independent particles, without local fields or spin–orbit coupling. The free electrons' damping isn't calculated, but taken as 0.1 eV. The transitions between bands are smeared by 0.1 eV, and their lifetimes, which would smooth peaks and dips, are left out.", "A reflectance is a flat surface's at normal incidence, and the colour is that of its mirror reflection in daylight. They and ε are means over polarisations. The film is free-standing and has that mean ε, and the sunlight is AM1.5G. The sphere is far smaller than the wavelength, and a value for a range is a mean over photon energy.", "These are the figures of the magnetic order that is given, and can change much with that order. The plasma energy and colour can be far off if the moments are false.", "The lowest plasmon is taken as the first energy at which ε₁ rises through zero with an ε₂ under 2, or under 5 if that zero is sharp. The strongest peak of energy loss can lie far higher. Over 8 eV ε₁ often grazes zero, so the plasmon can be many eV wide, and another zero could have counted. Its energy hasn't been tested against measurement."], "caution": "The crystal's structure or ground state is in some doubt; see the notes after the results.", "structure": {"cell": {"a": 4.838, "b": 9.448, "c": 4.695}, "sites": [["Ti", "4i", 0, 0.324, 0], ["Ti", "4j", 0, 0.1692, 0.5], ["Zn", "2a", 0, 0, 0], ["Bi", "2c", 0.5, 0, 0.5]], "relaxed_in": "r²SCAN", "starting_structure": "a calculated one from the Alexandria database"}, "values": {"unscreened_plasma_energy_of_free_electrons_eV": 3.14, "least_unscreened_plasma_energy_over_polarisations_eV": 2.45, "polarisation_of_plasmon_and_onset": "along a", "lowest_plasmon_eV": 16.69, "interband_onset_eV": null, "reflectance_percent": {"450 nm": 50, "550 nm": 50, "633 nm": 51, "650 nm": 50}, "permittivity_at_633_nm": {"ε1": 5.0, "ε2": 21}, "interband_ε2": {"0.5 eV": 32, "0.75 eV": 26, "1 eV": 28, "1.25 eV": 33, "1.5 eV": 28, "2 eV": 21, "3 eV": 15, "5 eV": 11}, "colour_CIELAB": {"L*": 76, "a*": 2, "b*": 0, "C*": 2}, "sunlight_absorbed_by_an_opaque_piece_percent": 47, "daylight_through_a_10_nm_film_percent": 24, "width_of_hyperbolic_range_eV": 0.0, "absorption_of_a_small_sphere_in_water_um2_per_um3": {"400 to 700 nm": 13, "700 to 1350 nm": 4.6}, "mean_interband_ε2_from_800_to_2500_nm": 29}, "ground_state": {"method": "r²SCAN", "program": "dft", "energy_above_hull_meV_per_atom": 75, "magnetic_order": "antiferromagnetic"}, "notes_on_the_results": {"notes": ["The free electrons' plasma energy is 3.14 eV (3.5 along a, 2.4 along b and 3.3 along c). The plasmon is given for light polarised along a, where the crystal conducts best. That polarisation's ε₁ first rises through zero at 0.58 eV, but with an ε₂ of 34 that is too damped to count as a plasmon. The lowest zero that is sharp, or has little loss, is the plasmon at 16.69 eV.", "Up to 8 eV, the mean ε₂ of the transitions between bands has a local peak of 34 at 1.3 eV. For light polarised along a, the ε₂ of the transitions between bands is already over 1 at 0.3 eV, the lowest energy that is looked at, so no onset is given. A clear window, in which it stays under 1 just above the plasmon, is looked for only where the plasmon lies under 5 eV.", "At 633 nm, by axis, ε is 3.1 + 20i along a, 7.5 + 16i along b and 4.3 + 26i along c. Depending on the polarisation, it reflects 52% along a, 45% along b and 55% along c, a contrast of 11 points by the unrounded values.", "The absorption of a small sphere of it in water has no strong, clear peak between 0.5 and 5 eV, but rises to 49 μm² per μm³ by 5 eV. The sphere's plasmon needs ε₁ near −3.5 and a small ε₂.", "From 0.40 eV to 0.67 eV, ε₁ is negative for one polarisation and positive for another, and that is the widest of several such stretches. But to count as hyperbolic it has to be larger in size than ε₂ in both, and no such range is 0.05 eV wide. Within that stretch it comes nearest at 0.60 eV, where ε is 1.7 + 34i along a, 12 + 32i along b and −10 + 27i along c.", "The remaining notes are on the crystal's structure and ground state.", "Only some starts reach its moments, and DFT often gives such a metal moments that the real one lacks, so this one's may not be real."]}, "run_times": {"this_property": ["r²SCAN single point with independent-particle optics (6 atoms, 900 k-points, 450-point k-mesh for the optics, 92 bands, k·p interpolation between the k-points, spin-polarised): 56 s on 16 vCPUs (AMD EPYC)."]}}